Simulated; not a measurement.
{"formula": "NaNbO2", "space_group": "P6_3/mmc", "property": "relaxed structure and formation energy", "method": {"name": "r²SCAN", "program": "dft", "known_error": "On oxides and halides in our tests, it missed measured formation enthalpies by 0.07 eV per atom and volumes by 1% on average. Its competing phases and elements may have used any of our builds. Put on one zero, their energies agreed within 0.13 meV per atom in nine of ten, but about one magnetic run in fifty ended in another state."}, "notes": ["A learned potential took the relaxation's first steps, and DFT finished it. No distortion of lower symmetry was looked for, except any that an order of spins or orbitals brings, so the crystal may be unstable against one.", "The hull is built from a list of measured and predicted phases of these elements, in the same method. Most of those were relaxed by a learned potential and then loosely by DFT, which in a few left the potential's cell as it was.", "In our tests the cohesive energies of 22 transition metals missed by 0.4 eV per atom on average, and a compound carries its elements' errors in proportion.", "The formation energy is relative to bcc Na, bcc Nb and O₂ molecules.", "The gap in r²SCAN is typically 20 to 30% too narrow, by our tests."], "structure": {"cell": {"a": 2.957, "c": 11.507}, "sites": [["Na", "2a", 0, 0, 0], ["Nb", "2c", "1/3", "2/3", 0.25], ["O", "4f", "1/3", "2/3", 0.6367]], "relaxed_in": "r²SCAN", "before_relaxation": {"source": "a measured one from the Crystallography Open Database", "space_group": "P6_3/mmc", "cell": {"a": 2.955, "c": 11.647}, "sites": [["Na", "2a", 0, 0, 0], ["Nb", "2c", "1/3", "2/3", 0.25], ["O", "4f", "1/3", "2/3", 0.6418]]}}, "values": {"formation_energy_eV_per_atom": -2.466, "energy_above_hull_meV_per_atom": 0, "cohesive_energy_eV_per_atom": 5.76, "band_gap_eV": 1.72, "gap_is_direct": false, "least_direct_gap_eV": 1.84, "density_g_per_cm3": 5.64, "volume_Å3_per_atom": 10.89, "magnetic_order": "none", "dimensions_of_bonding": 3, "is_polar": false, "nearest_neighbours_Å": {"Nb–O": 2.15, "Na–O": 2.32}, "neighbours": {"Na": "6 O at 2.32 Å [NaO₆ octahedron, angles 79 to 101°]", "Nb": "6 O at 2.15 Å and 6 Nb at 2.96 Å [NbO₆ trigonal prism]", "O": "3 Nb at 2.15 Å and 3 Na at 2.32 Å"}, "shortest_distances_of_other_pairs_Å": {"Na–Na": 2.96, "Na–Nb": 3.35}, "lowest_mixture_of_other_formulas": [{"formula": "Na2Nb3O6", "space_group": "P-31c", "share_of_atoms": 0.55, "formation_energy_eV_per_atom": -2.552, "structure_is_from": "the Materials Project"}, {"formula": "Na3NbO4", "space_group": "C2/m", "share_of_atoms": 0.4, "formation_energy_eV_per_atom": -2.438, "structure_is_from": "the Materials Project"}, {"formula": "Nb", "share_of_atoms": 0.05}], "energy_above_that_mixture_meV_per_atom": -88}, "measured": ["Measured at an unlisted temperature: a = 2.955 Å and c = 11.647 Å (Roth et al., Zeitschrift für anorganische und allgemeine Chemie 619, 1369, 1993; COD 1542166). The relaxed volume is 1.1% smaller. In the measured cell, the relaxed fractional coordinates put every atom within 0.06 Å of its measured place.", "Measured: volume 11.01 Å³/atom (diffraction)."], "notes_on_the_results": {"notes": ["Through its 6 O, Na shares edges with 6 Na and 6 Nb, and corners with 6 Nb. Through its 6 O, Nb shares edges with 6 Na and 6 Nb, and corners with 6 Na.", "Learned potentials relaxed some other structures of this formula and put them higher, and DFT didn't calculate them. The nearest is in space group R-3m, and is estimated to lie about 225 meV per atom higher.", "The relaxed crystal is itself among the listed phases, one from the Materials Project, and the Materials Project or the COD lists a sample in its space group.", "No moments survive from a start with parallel spins.", "The band gap is indirect, from Γ to a point near k = (0.08, 0.08, 0). The least direct gap lies at Γ. Here k is in the reciprocal axes of the conventional cell."]}, "run_times": {"relaxation_and_ground_state": ["r²SCAN single point, 2 runs (8 atoms): 7 s (128 k-points, spin-polarised) and 8 s (676 k-points) on 4 vCPUs (AMD EPYC).", "r²SCAN relaxation (8 atoms, 128 k-points, 7 steps): 7 s on 4 vCPUs (AMD EPYC).", "r²SCAN single point with band energies, 2 runs (8 atoms, 128 k-points): 4 s (bands at 11 k-points) and 7 s (bands at 79 k-points) on 4 vCPUs (AMD EPYC).", "Together these used 2.2 vCPU-minutes."]}}